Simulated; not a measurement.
{"series": "Core levels after adsorption of H2O2 on α-Al₂O₃(0001)", "what_changes": "how the surface is ended", "about": "These values are gathered from the members' own records, and the series may have further members that aren't given here. A pair of members is compared in the methods that have both. The methods disagree on it if two put it in opposite orders, each by more than any stated margin, and it's otherwise too close to tell if one is within that margin. Signs are counted likewise. A percentage is null where the mean size is within the margin. Agreement between methods doesn't show that they're right.", "quantities": [{"quantity": "O 1s binding energy from the clean face's vacuum level, in eV", "methods_and_checks": ["Plane-wave PAW DFT in VASP 6.6.1, as the difference of total energies with and without a core hole, corrected on a surface for the hole's periodic images. Each functional takes the same structure, which r²SCAN+rVV10 in our DFT code relaxed, mostly from a learned potential's proposal. Each element's binding energies are tied to one measured line, so the functionals' agreement on their size shows little, and it's their changes between members that test them. The runs have a frozen core, and on our test molecules r²SCAN's 2p shifts of Al, Si, P and S were on average 6 to 7% larger than all-electron PySCF's, by up to 0.6 eV, and some metals' were off by as large a share or more. A small shift whose initial- and final-state parts nearly cancel can be off by a larger one. A member with unlike atoms of an element gives the sort that its note names. Unless the quantity names an element, that atom can be of another element from one member to the next, as the one that binds comes first. Outside metals each face has its own zero, its vacuum level, so a change of binding energy between faces includes that of their potentials, and spectra wouldn't show it as it stands. Members can differ in their site and coverage, and their own records have the known errors."], "members": [{"member": "bare α-Al₂O₃(0001)", "note": "1s of O in H2O2, bonded to H and O, and to Al of the surface; its own record has a doubt. Its energy was slow to settle, probably as electrons drifted into a level that the hole pulls down, so every functional's value may include some or all of that transfer. Its values, but for PBEsol's, are from a second start, which stops sooner, with less transfer of electrons, and where a transfer is real the first may be the better.", "HSE06": 540.87, "PBEsol": 540.69}, {"member": "hydroxylated α-Al₂O₃(0001), with 15.3 bridging OH per nm²", "note": "1s of O in H2O2 (which has no bond to the surface), bonded to H and O; the mean of 1 at 538.21 and 1 at 539.06 in r²SCAN; its own record has a doubt. At least one line's energy was slow to settle, probably as electrons drifted into a level that the hole pulls down, so every functional's value may include some or all of that transfer. At least one line's values, but for PBEsol's, are from a second start, which stops sooner, with less transfer of electrons, and where a transfer is real the first may be the better.", "HSE06": 538.66, "PBEsol": 538.62}]}, {"quantity": "shift from free H2O2's O bonded to H and O, in eV", "methods_and_checks": ["Plane-wave PAW DFT in VASP 6.6.1, as the difference of total energies with and without a core hole, corrected on a surface for the hole's periodic images. Each functional takes the same structure, which r²SCAN+rVV10 in our DFT code relaxed, mostly from a learned potential's proposal. Each element's binding energies are tied to one measured line, so the functionals' agreement on their size shows little, and it's their changes between members that test them. The runs have a frozen core, and on our test molecules r²SCAN's 2p shifts of Al, Si, P and S were on average 6 to 7% larger than all-electron PySCF's, by up to 0.6 eV, and some metals' were off by as large a share or more. A small shift whose initial- and final-state parts nearly cancel can be off by a larger one. A member with unlike atoms of an element gives the sort that its note names. Unless the quantity names an element, that atom can be of another element from one member to the next, as the one that binds comes first. Outside metals each face has its own zero, its vacuum level, so a change of binding energy between faces includes that of their potentials, and spectra wouldn't show it as it stands. Members can differ in their site and coverage, and their own records have the known errors."], "members": [{"member": "bare α-Al₂O₃(0001)", "note": "1s of O in H2O2, bonded to H and O, and to Al of the surface; counted from free H2O2's O bonded to H and O; its own record has a doubt. Its energy was slow to settle, probably as electrons drifted into a level that the hole pulls down, so every functional's value may include some or all of that transfer. Its values, but for PBEsol's, are from a second start, which stops sooner, with less transfer of electrons, and where a transfer is real the first may be the better.", "HSE06": -0.02, "PBEsol": -0.28}, {"member": "hydroxylated α-Al₂O₃(0001), with 15.3 bridging OH per nm²", "note": "1s of O in H2O2 (which has no bond to the surface), bonded to H and O; the mean of 1 at -2.67 and 1 at -1.81 in r²SCAN; counted from free H2O2's O bonded to H and O; its own record has a doubt. At least one line's energy was slow to settle, probably as electrons drifted into a level that the hole pulls down, so every functional's value may include some or all of that transfer. At least one line's values, but for PBEsol's, are from a second start, which stops sooner, with less transfer of electrons, and where a transfer is real the first may be the better.", "HSE06": -2.23, "PBEsol": -2.35}]}]}